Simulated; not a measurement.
{"material": "Fm-3m Yb(100) on Fm-3m Al(100)", "family": "joints between two conductors", "design": {"substrate": "Al", "film": "Yb", "fit": 1}, "method": "One abrupt interface between two stoichiometric slabs in vacuum, at 0 K, with the film strained to the substrate. Indices are on the axes of each space group's standard setting. Each crystal was relaxed beforehand in r²SCAN+rVV10 in VASP. The learned potential PET-MAD ranked its faces and endings, and with D3 chose the arrangement, and but for magnetic metals and some other magnets set the film's thinning and inner displacements and each slab's far face, which DFT holds as they are. r²SCAN+rVV10 in our DFT code (PAW, 480 eV, dipole correction) relaxed up to 6 Å on each side of the interface, and the same atoms of each slab alone, for up to three pairs of endings. The values are those of the pair with the highest work of separation less the cost of its two cuts, which is the potential's less what the bare slabs gain in DFT.", "check_against_measurements": {"summary": "The works were compared with published values for 30 pairs. The 6 pairs of solid elements, whose values rest on estimated surface energies, were 0.27 J/m² off (root mean square), but the 24 of a metal on a carbide, nitride or boride, mostly measured as liquid drops and then raised by 28% (the median by which the solid metals' calculated surface energies exceed their liquids' measured surface tensions), were 1.3 J/m² too high on average, and their differences hardly beat predicting none (1.15 against 1.26 J/m²). The work functions of 41 faces, nearly all of elements, were 0.31 eV off, and 0.11 eV too low on average. Works between other compounds, and the distance, are unchecked. About a fifth of the library was added after this comparison: most of its magnets, ordered alloys and semimetals, every crystal of over 24 atoms, and those with Pr, Nd or a noble gas.", "properties": {"work of separation": {"bar": "missed, with an error in a change of 1.18 J/m², against a bar of 0.45 and 1.44 for predicting no change", "least_change_taken_as_resolved": "1.45 J/m²"}, "contact potential": {"bar": "missed, with an error in a change of 0.41 eV, against a bar of 0.30 and 0.82 for predicting no change", "least_change_taken_as_resolved": "0.45 eV"}}}, "warnings": ["Nothing tests how far the two crystals would react in time, or whether this interface could be grown. Other faces, endings or oxygen contents can give very different values."], "substrate": {"formula": "Al", "space_group": "Fm-3m", "lattice_lengths_A": [3.978, 3.978, 3.978], "face": "(100)", "cells_in_the_ending": 1, "outer_planes_before_relaxing": "Al, Al at 2.0 Å", "bare_work_function_eV": 4.38}, "film": {"formula": "Yb", "space_group": "Fm-3m", "lattice_lengths_A": [5.35, 5.35, 5.35], "face": "(100)", "cells_in_the_ending": 1, "outer_planes_before_relaxing": "Yb, Yb at 2.7 Å", "note": "The lattice lengths are the unstrained crystal's, and the bare levels the strained film's.", "bare_work_function_eV": 2.69}, "fit": "5 cells of Yb(100) on 9 of Al(100), with [031] along [011], in 71.2 Å² and 79 atoms; the film is strained by −0.2% and −0.2% in the plane and +0.3% along its normal", "values": {"work_of_separation_J_per_m2": 1.88, "shortest_distance_across_A": 2.9, "contact_potential_eV": -1.68}, "standard_errors": {}, "definitions": {"work_of_separation_J_per_m2": "The energy to part the interface into two relaxed slabs, with the film still strained.", "shortest_distance_across_A": "The shortest distance between an atom of the substrate and one of the film.", "contact_potential_eV": "The film's work function less the substrate's, on the bare faces that join."}, "search": ["the learned potential PET-MAD, with D3's dispersion, relaxed 32 placings, and has a work of separation of 1.68 J/m² for this one", "the potential has no spin, and was given Ca in place of Yb"], "other_endings": [], "bonding": "shortest distance across 2.90 Å (Yb–Al, the film's atom first); contacts within 1.17 times their covalent radii and 0.7 Å of both atoms' shortest: Yb–Al 23.9 per nm² at 2.90–3.45 Å", "structure": {"cell_A": [[8.438, 0.0, 0.0], [0.0, 8.438, 0.0], [0.0, 0.0, 38.4]], "symbols": "Al Al Al Al Al Al Al Al Al Al Al Al Al Al Al Al Al Al Al Al Al Al Al Al Al Al Al Al Al Al Al Al Al Al Al Al Al Al Al Al Al Al Al Al Al Al Al Al Al Al Al Al Al Al Yb Yb Yb Yb Yb Yb Yb Yb Yb Yb Yb Yb Yb Yb Yb Yb Yb Yb Yb Yb Yb Yb Yb Yb Yb", "substrate_atoms": 54, "positions_from_the_learned_potential_A": [[1.4, 1.4, 7.06], [8.44, 8.44, 9.09], [1.41, 1.41, 11.1], [0.0, 0.0, 13.11], [1.42, 1.45, 15.09], [0.0, 0.01, 16.86], [1.4, 4.22, 7.06], [8.44, 2.81, 9.09], [1.41, 4.22, 11.1], [0.0, 2.82, 13.12], [1.38, 4.25, 15.15], [0.03, 2.77, 17.24], [1.4, 7.03, 7.06], [8.44, 5.62, 9.09], [1.41, 7.03, 11.1], [8.44, 5.62, 13.12], [1.45, 7.03, 15.1], [8.42, 5.68, 17.24], [4.22, 1.4, 7.06], [2.81, 8.44, 9.09], [4.22, 1.41, 11.1], [2.82, 8.44, 13.12], [4.19, 1.38, 15.15], [2.77, 8.41, 17.25], [4.22, 4.22, 7.06], [2.81, 2.81, 9.09], [4.22, 4.22, 11.1], [2.82, 2.82, 13.12], [4.22, 4.22, 15.08], [2.78, 2.87, 17.07], [4.22, 7.03, 7.06], [2.81, 5.62, 9.09], [4.22, 7.03, 11.1], [2.82, 5.62, 13.12], [4.25, 7.07, 15.15], [2.87, 5.66, 17.07], [7.03, 1.4, 7.06], [5.62, 8.44, 9.09], [7.03, 1.41, 11.1], [5.62, 0.0, 13.12], [6.99, 1.42, 15.09], [5.67, 0.03, 17.24], [7.03, 4.22, 7.06], [5.62, 2.81, 9.09], [7.03, 4.22, 11.1], [5.62, 2.81, 13.12], [7.06, 4.19, 15.15], [5.57, 2.78, 17.07], [7.03, 7.03, 7.06], [5.62, 5.62, 9.09], [7.03, 7.03, 11.1], [5.62, 5.62, 13.12], [7.03, 7.0, 15.1], [5.66, 5.57, 17.07], [6.76, 3.39, 31.34], [5.91, 0.86, 28.53], [6.75, 3.4, 25.67], [5.94, 0.86, 22.76], [6.78, 3.77, 19.74], [0.01, 0.01, 31.34], [7.6, 5.92, 28.53], [0.0, 0.02, 25.67], [7.6, 5.94, 22.76], [0.01, 0.01, 19.82], [3.38, 1.7, 31.34], [2.54, 7.61, 28.53], [3.38, 1.71, 25.67], [2.52, 7.61, 22.76], [3.76, 1.68, 19.75], [5.07, 6.76, 31.34], [4.22, 4.24, 28.53], [5.07, 6.77, 25.67], [4.22, 4.23, 22.77], [4.69, 6.78, 19.75], [1.7, 5.08, 31.34], [0.85, 2.55, 28.53], [1.69, 5.08, 25.67], [0.85, 2.53, 22.76], [1.68, 4.7, 19.75]], "relaxed_positions_A": [[1.4, 1.4, 7.06], [8.44, 8.44, 9.09], [1.41, 1.41, 11.1], [0.0, 0.0, 13.14], [1.43, 1.45, 15.04], [0.0, 0.0, 16.74], [1.4, 4.22, 7.06], [8.44, 2.81, 9.09], [1.41, 4.22, 11.1], [0.0, 2.82, 13.12], [1.37, 4.24, 15.09], [0.03, 2.77, 17.19], [1.4, 7.03, 7.06], [8.44, 5.62, 9.09], [1.41, 7.03, 11.1], [8.43, 5.62, 13.12], [1.45, 7.01, 15.04], [8.41, 5.68, 17.19], [4.22, 1.4, 7.06], [2.81, 8.44, 9.09], [4.22, 1.41, 11.1], [2.82, 8.43, 13.12], [4.2, 1.37, 15.09], [2.76, 8.41, 17.2], [4.22, 4.22, 7.06], [2.81, 2.81, 9.09], [4.22, 4.22, 11.1], [2.81, 2.82, 13.12], [4.22, 4.22, 15.04], [2.78, 2.87, 17.01], [4.22, 7.03, 7.06], [2.81, 5.62, 9.09], [4.22, 7.03, 11.1], [2.82, 5.63, 13.12], [4.24, 7.07, 15.09], [2.87, 5.66, 17.0], [7.03, 1.4, 7.06], [5.62, 8.44, 9.09], [7.03, 1.41, 11.1], [5.62, 0.0, 13.12], [6.99, 1.43, 15.04], [5.67, 0.03, 17.19], [7.03, 4.22, 7.06], [5.62, 2.81, 9.09], [7.03, 4.22, 11.1], [5.62, 2.81, 13.12], [7.06, 4.2, 15.09], [5.57, 2.78, 17.01], [7.03, 7.03, 7.06], [5.62, 5.62, 9.09], [7.03, 7.03, 11.1], [5.63, 5.62, 13.12], [7.0, 6.99, 15.04], [5.66, 5.57, 17.01], [6.76, 3.37, 30.51], [5.91, 0.85, 27.7], [6.75, 3.38, 24.84], [5.95, 0.85, 22.29], [6.76, 3.82, 19.59], [0.01, -0.0, 30.51], [7.6, 5.91, 27.7], [0.0, 0.01, 24.84], [7.6, 5.95, 22.29], [0.0, 0.01, 19.64], [3.38, 1.69, 30.51], [2.54, 7.6, 27.7], [3.38, 1.7, 24.84], [2.5, 7.6, 22.29], [3.81, 1.68, 19.59], [5.07, 6.75, 30.51], [4.22, 4.22, 27.7], [5.07, 6.76, 24.84], [4.22, 4.23, 22.3], [4.63, 6.77, 19.59], [1.7, 5.06, 30.51], [0.85, 2.54, 27.7], [1.69, 5.07, 24.84], [0.85, 2.5, 22.29], [1.68, 4.63, 19.59]], "largest_force_eV_per_A": 0.024}, "run_times": ["structure search with the learned potential PET-MAD and D3 (79 atoms): 93 s on 16 vCPUs (AMD EPYC).", "r²SCAN+rVV10 relaxation of a slab in our DFT code, 2 runs (25 to 79 atoms): 328 to 467 s each on 16 vCPUs (AMD EPYC).", "r²SCAN+rVV10 single point of a slab in our DFT code, 2 runs (25 to 79 atoms): 249 to 502 s each on 16 vCPUs (AMD EPYC, Intel Xeon).", "r²SCAN+rVV10 relaxation of a slab in our DFT code (54 atoms): 28 s on 16 vCPUs (AMD EPYC).", "r²SCAN+rVV10 single point of a slab in our DFT code (54 atoms): 26 s on 16 vCPUs (AMD EPYC)."]}